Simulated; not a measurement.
{"formula": "Sr3MgIn3", "space_group": "C2/m", "property": "orbital make-up of the electronic states", "method": {"name": "r²SCAN, with Löwdin's projections of the states", "program": "our DFT code", "known_error": "In our tests on 61 crystals, our DFT code and VASP agreed within 0.05 eV on a centre and 1 point on a share nine times in ten, but another choice of orbitals often changes a share by 10 to 60% of itself, and typically moves a centre by 0.1 eV, or by 0.3 for an early metal's d and 0.7 for a metal's p."}, "notes": ["Our DFT code projects the states on free atoms' orbitals, made orthogonal by Löwdin's method, and our own script averages over energy, so counts and shares are approximate.", "A shell's centre is the mean energy of the middle 80% of its filled states, over all its element's atoms, and its marks are the means around their 10% and 90% points. Its count includes its share of the bonds, so a formally empty shell has one too.", "Energies are from the Fermi level, and states are counted down to −17 eV. A shell may have gaps between its marks, so its centre is a mean and needn't be a level. Weight in a distant band can pull a mark far out, and the centre too.", "Densities of states are of both spins, and are converged to about 5%, except beside narrow peaks and in dips. Those at the Fermi level are averaged over about 0.1 eV, so beside a steep edge they take in its tail.", "The rest of the states lies in shells that aren't named, such as most elements' outer s, or in no orbital, as between the atoms. Most metals' empty p shells aren't projected on, so their neighbours' counts and shares take in part of that weight.", "The empty d shell of Sr is projected on for the shares, and not for the counts.", "The d shell of Sr is wide enough to take in part of the neighbours' states, so its weight at the Fermi level can be too high.", "These states are calculated without spin–orbit coupling, which would split In 5p."], "values": {"filled_shells": {"In 5s": {"electrons_per_atom": 1.5, "centre_eV": -5.23, "lower_mark_eV": -6.7, "upper_mark_eV": -2.4}, "In 5p": {"electrons_per_atom": 3.1, "centre_eV": -1.27, "lower_mark_eV": -3.9, "upper_mark_eV": -0.2}}, "states_at_the_fermi_level_per_eV_per_atom": 0.77, "mean_states_per_eV_per_atom_in_ranges_from_the_fermi_level": {"−1.5 to 0 eV": 0.7, "−0.3 to 0 eV": 0.88, "0 to 0.3 eV": 0.68, "0 to 1.5 eV": 0.55}, "shares_at_the_fermi_level_percent": {"In 5p": 58, "Sr 4d": 34, "In 5s": 1, "the rest": 6}, "states_at_the_fermi_level_per_eV_per_atom_of_its_element": {"Sr 4d": 0.62, "In 5s": 0.026, "In 5p": 1.05}}, "structure": {"cell": {"a": 12.46, "b": 4.951, "c": 16.514, "beta": 110.59}, "sites": [["Sr", "4i", 0.0267, 0, 0.3809], ["Sr", "4i", 0.1073, 0, 0.923], ["Sr", "4i", 0.2433, 0, 0.2276], ["Mg", "4i", 0.2587, 0, 0.5924], ["In", "4i", 0.3739, 0, 0.4548], ["In", "4i", 0.3953, 0, 0.9226], ["In", "4i", 0.4616, 0, 0.766]], "relaxed_in": "r²SCAN", "starting_structure": "a calculated one from the Alexandria database"}, "ground_state": {"method": "r²SCAN", "program": "our DFT code", "energy_above_hull_meV_per_atom": 27, "magnetic_order": "none"}, "notes_on_the_results": {"notes": ["Within 1.5 eV of the Fermi level the density of states, per eV and atom and averaged over about 0.1 eV, is highest (0.93) at −0.25 eV. It stays above half of that from −1.43 to +0.33 eV. Within 1.5 eV of the Fermi level it is lowest (0.28) at +0.70 eV."]}, "run_times": {"this_property": ["Our DFT code, r²SCAN single point with density of states, 2 runs (14 atoms, 8×8×8 k-mesh, 15×15×15 k-mesh for the density of states): 4.7 to 5.9 min each on 16 vCPUs (AMD EPYC).", "Of these, the runs added for the analysis of the shells (methods run: r²SCAN) used 75 vCPU-minutes.", "Of these, the runs added for the analysis of the Fermi level (methods run: r²SCAN) used 94 vCPU-minutes.", "A calculation may also rest on runs that weren't added for it."]}}